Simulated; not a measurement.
{"formula": "EuIn2As2", "space_group": "P6_3/mmc", "property": "sound speeds, the Debye temperature, and rough estimates of the thermal conductivity", "method": {"name": "Christoffel's equation for sound, starting from the crystal as relaxed in BLYP", "program": "dft", "run_in": "BLYP", "by_quantity": ["Debye temperature, longitudinal speed of sound, transverse speed of sound: BLYP, from the elastic constants"], "in_general": "The elastic constants, from strained cells in the ground state's own method, give the speeds and the Debye temperature. Cahill's model gives the conductivity of a glass, and Slack's formula a rough one for the crystal, with no scattering calculated and the anharmonicity guessed from Poisson's ratio. In our test on 51 measured crystals, with r²SCAN's elastic constants, Slack's was typically off by a factor of 2.6, either way. The ground state's own program gives the stresses. Our own scripts fit the elastic constants to them, and apply the published formulas."}, "structure": {"cell": {"a": 4.384, "c": 18.411}, "sites": [["Eu", "2a", 0, 0, 0], ["In", "4f", "1/3", "2/3", 0.171], ["As", "4f", "1/3", "2/3", 0.6039]], "relaxed_in": "BLYP", "starting_structure": "a measured one from the Crystallography Open Database"}, "values": {"longitudinal_sound_speed_of_a_polycrystal_in_km/s": 3.44, "shear_sound_speed_of_a_polycrystal_in_km/s": 2.04, "Debye_mean_of_the_sound_speeds_in_km/s": 2.26, "highest_sound_speed_in_any_direction_in_km/s": 3.5, "lowest_sound_speed_in_any_direction_in_km/s": 1.99, "acoustic_impedance_of_a_polycrystal_in_MRayl": 19.8, "Debye_temperature_from_the_elastic_constants_in_K": 215, "least_lattice_thermal_conductivity_at_300_K_by_Cahill's_model_in_W/(m_K)": 0.41, "lattice_thermal_conductivity_at_300_K_by_Slack's_formula_in_W/(m_K)": null}, "notes_on_the_results": {"notes": ["Sound, from the elastic constants by the DFT code's BLYP: in a polycrystal 3.44 km/s lengthwise and 2.04 in shear, from a bulk modulus of 36.2 GPa, a shear modulus of 24.1 GPa and a density of 5.76 g/cm³. Its acoustic impedance is 19.8 MRayl.", "The three waves' speeds in km/s are 3.50, 2.11 and 1.99 along a; 3.39, 1.99 and 1.99 along c. Over all directions they range from 1.99 to 3.50.", "Debye temperature: 215 K, from a mean speed of 2.26 km/s, which is over the single crystal's directions and weights the slowest waves most.", "Cahill's model gives 0.41 W/(m K) at 300 K for the conductivity that its lattice would have as a glass, which is roughly the least that it could have.", "In BLYP it is a metal, whose electrons carry and scatter heat, so Slack's estimate is left out."]}, "run_times": {"this_calculation": ["BLYP relaxation in a fixed cell for the elastic constants, 5 runs (10 atoms, 1,024 k-points, spin-polarised): from 47 s (3 steps) to 16 min (4 steps) on 16 vCPUs, summing to 32 min."]}}